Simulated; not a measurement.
{"formula": "LiTl2SbS4", "space_group": "I-4", "property": "Bader charges", "method": {"name": "r²SCAN+rVV10, with Bader's analysis of the density", "program": "our DFT code", "known_error": "In our tests on over 100 crystals, our DFT code's and VASP's mean charges of an element differed by 0.01 e in the median, and by about 0.3 e at most, in perchlorates, where our DFT code's match a calculation with all the electrons."}, "notes": ["A Bader charge is not an oxidation state: in a salt it's usually smaller, and in an alloy it also counts how the atoms share the space.", "Our own script averages the atoms' charges, and gives any maximum of the density on a bond between two like atoms of a non-metal or metalloid to those atoms.", "The values leave out spin–orbit coupling.", "The remaining notes are on the crystal's structure and ground state.", "The gap in r²SCAN+rVV10 is typically 20 to 30% too narrow, by our tests."], "values": {"mean_charges_e": {"Li": 0.89, "Tl": 0.64, "Sb": 1.64, "S": -0.95}, "mean_basin_volumes_Å3": {"Li": 3.7, "Tl": 31.4, "Sb": 18.4, "S": 31.6}}, "structure": {"cell": {"a": 7.291, "c": 7.956}, "sites": [["Li", "2a", 0, 0, 0], ["Tl", "2b", 0, 0, 0.5], ["Tl", "2c", 0, 0.5, 0.25], ["Sb", "2d", 0, 0.5, 0.75], ["S", "8g", 0.1539, 0.2734, 0.9053]], "relaxed_in": "r²SCAN+rVV10", "starting_structure": "a calculated one from the Alexandria database"}, "ground_state": {"method": "r²SCAN+rVV10", "program": "our DFT code", "energy_above_hull_meV_per_atom": 34, "magnetic_order": "none"}, "run_times": {"this_property": ["Our DFT code, r²SCAN+rVV10 single point with Bader charges (8 atoms, 192 k-points): 22 s on 4 vCPUs (Intel Xeon)."]}}